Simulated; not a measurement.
{"formula": "Sc", "space_group": "P6_3/mmc", "property": "relaxed structure and ground state", "method": {"name": "optB88-vdW", "program": "VASP 6.6.1", "in_general": "The crystal is relaxed with density functional theory in VASP, a plane-wave PAW code, using optB88-vdW, a nonlocal van der Waals functional, with spin. DFT starts from a learned potential's guess (PET-MAD or PET-OMat) where that lies near the starting structure, and from the starting structure too where the guess goes far. A few collinear magnetic orders are tried wherever a moment survives, and the relaxation keeps the starting symmetry unless such an order lowers it. All this is at 0 K, for perfectly ordered crystals, without zero-point energy, spin–orbit coupling or a Hubbard U. VASP gives the energies, forces and stresses, and our own optimiser moves the atoms and the cell, with the stress corrected for the finite cutoff."}, "structure": {"cell": {"a": 3.293, "c": 5.094}, "sites": [["Sc", "2c", "1/3", "2/3", 0.25]], "relaxed_in": "optB88-vdW", "starting_structure": "a measured one from the Crystallography Open Database", "before_relaxation": {"space_group": "P6_3/mmc", "cell": {"a": 3.309, "c": 5.268}, "sites": [["Sc", "2c", "1/3", "2/3", 0.25]]}}, "values": {"volume_Å3_per_atom": 23.92, "density_g_per_cm3": 3.12, "formation_energy_eV_per_atom": 0.0, "band_gap_eV": 0.0, "magnetic_order": "none"}, "measured": ["Measured at an unlisted temperature: a = 3.309 Å and c = 5.268 Å (Saw et al., Physical Review B, 1983; COD 9011704). The relaxed volume is 4.2% smaller."], "notes_on_the_results": {"notes": ["Relaxed Sc: space group P6_3/mmc, 2 atoms in the primitive cell, 23.92 Å³ per atom, 3.12 g/cm³", "Neighbours: Sc has 12 Sc (6 at 3.18 and 6 at 3.29 Å) [anticuboctahedron].", "Formation energy: 0.000 eV per atom, from hcp Sc (space group P6_3/mmc).", "Magnetism: no moments. No lower state came from starting with parallel or opposed spins.", "Band gap (optB88-vdW): none, so it is a metal. The density of states at the Fermi level, averaged over about 0.1 eV, is 2.00 per eV per atom."]}, "run_times": {"this_calculation": ["VASP, optB88-vdW single point, 6 runs (light settings): from 15 s (2 atoms, 1,152 k-points) to 95 s (4 atoms, 576 k-points, spin-polarised) on 16 vCPUs, summing to 4.6 min.", "The learned potential PET-OMat, finite-difference Hessian to precondition DFT's relaxation, 2 runs (2 atoms): 8 s each on 4 vCPUs (AMD EPYC).", "VASP, optB88-vdW relaxation, 2 runs (2 atoms): 42 s (2,816 k-points, 3 steps) and 96 s (1,152 k-points, 5 steps) on 16 vCPUs (AMD EPYC).", "VASP, optB88-vdW single point with band energies (2 atoms, 1,152 k-points, bands at 198 k-points): 40 s on 16 vCPUs (Intel Xeon).", "Together these used 2.0 vCPU-hours."]}}